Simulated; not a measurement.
{"formula": "Ba4SrNb3O12", "space_group": "Im-3m", "property": "magnetic ground state among collinear orders", "method": {"name": "r²SCAN", "program": "dft", "known_error": "On oxides and halides that come out as metals without a U in our tests, it told rightly whether a magnet has a net moment or is an antiferromagnet in 25 of 44, and gave moments to 32 of 38 that have no magnetic order. Its competing phases and elements may have used any of our builds. Put on one zero, their energies agreed within 0.13 meV per atom in nine of ten, but about one magnetic run in fifty ended in another state."}, "notes": ["The moments are spins alone, and a site's is that within a sphere whose radius is about 0.4 of its atom's shortest bond.", "The polarisation is averaged over about 0.1 eV.", "Without a U, r²SCAN can turn an insulating oxide or halide with moments into a metal.", "r²SCAN can give a metal moments that are too large, or that the real one lacks, and can choose the wrong order."], "caution": "Some of these results are doubtful; see the notes after them.", "values": {"magnetic_order": "ferromagnetic", "kind_of_order_is_decided_in_this_method": true, "net_moment_μB_per_formula_unit": 0.97, "magnetisation_T": 0.038, "site_moments_μB": {"Nb": 0.14}, "spin_polarisation_at_fermi_level_percent": 80, "list_of_orders": [{"order": "parallel spins", "energy_meV_per_magnetic_atom": -9.5}, {"order": "no moments", "energy_meV_per_magnetic_atom": 0}]}, "structure": {"cell": {"a": 8.433}, "sites": [["Ba", "8c", 0.25, 0.25, 0.25], ["Sr", "2a", 0, 0, 0], ["Nb", "6b", 0, 0.5, 0.5], ["O", "12d", 0.25, 0, 0.5], ["O", "12e", 0.2742, 0, 0]], "relaxed_in": "r²SCAN", "starting_structure": "a calculated one from the Alexandria database"}, "ground_state": {"method": "r²SCAN", "program": "dft", "energy_above_hull_meV_per_atom": 66}, "notes_on_the_results": {"notes": ["By their coarse meshes of k-points, the list's energies can be several meV off.", "The pairs that O bridges at over 140° are Nb–O–Nb at 4.22 Å (180°).", "This is the lowest state found from five collinear starts. The list's distances and energies, per Nb, are from rougher runs with fewer k-points, on the structure relaxed from parallel spins. With the full k-points, and relaxed only where that promised a gain, the best other state lies 5.7 meV per Nb higher.", "The ground state's Fermi level lies about 0.4 eV above a gap of about 2.9 eV, with 1 electron between them for every 20 atoms. A functional without exact exchange, or a high symmetry, can spread out a carrier that the real crystal traps. The minority spin has a gap of 3.26 eV, with the Fermi level within 0.05 eV of its upper edge."]}}